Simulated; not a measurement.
{"formula": "BaAsS3", "space_group": "P2_1/c", "property": "Seebeck coefficient against doping and temperature", "of": {"carriers": "electrons"}, "method": {"name": "Boltzmann equation at a constant relaxation time, on HSE06's bands with spin–orbit coupling, as our own script fitted them to its levels and r²SCAN's", "program": "The DFT code and BoltzTraP2 26.3.1", "known_error": "In our only tests with gaps over 1 eV in r²SCAN, on three oxides and TiCoSb, whose gaps reach 2.2 eV, it fell short of all 14 measured coefficients, typically by a third. Our checks add no k-points between the lines that a note describes, so a value can occasionally be off by several times what they show, above all where many bands cross near an edge, as in a supercell."}, "notes": ["Each mass is that of one parabolic band with as many electrons and the same conductivity or Seebeck coefficient.", "The values without an axis are for grains of all orientations side by side. In so low a symmetry the axes are the conductivity's principal ones, which are found anew at each doping and temperature.", "While one sign of carrier conducts, the coefficient depends on how the relaxation time changes with energy, and not on its length. The second set of values has scattering in proportion to the density of states, which in doped crystals missed measurements by more, nearly always falling short, and sometimes had the wrong sign.", "The highest power factor is sought among the dopings of 10¹⁷ to 10²¹ per cm³ that give the coefficient the carriers' own sign, and leave the Fermi level within 0.5 eV of the gap.", "Doping only moves the Fermi level in the static crystal's bands, which is crude at 10²¹ per cm³. Phonon drag and polarons are left out, and whether the crystal can be so doped or so heated isn't calculated.", "The remaining notes are on the crystal's structure and ground state.", "The gap in r²SCAN+rVV10 is typically 20 to 30% too narrow, by our tests."], "values": {"net_doping_per_cm3": [1e+18, 1e+19, 1e+20, 1e+21], "seebeck_coefficient_microvolt_per_K": {"300 K": [-686, -487, -290, -106], "600 K": [-745, -546, -348, -149], "900 K": [-764, -566, -367, -163]}, "seebeck_coefficient_with_scattering_by_density_of_states_microvolt_per_K": {"300 K": [-649, -451, -257, -89], "600 K": [-735, -536, -339, -153], "900 K": [-769, -571, -373, -176]}, "seebeck_coefficient_by_axis_microvolt_per_K": {"best conducting": {"300 K": [-675, -476, -279, -94], "600 K": [-734, -535, -337, -140], "900 K": [-756, -557, -359, -156]}, "second": {"300 K": [-687, -489, -292, -99], "600 K": [-736, -538, -339, -193], "900 K": [-800, -602, -402, -191]}, "third": {"300 K": [-780, -581, -383, -176], "600 K": [-803, -604, -405, -137], "900 K": [-755, -557, -358, -154]}}, "conductivity_over_relaxation_time_1e18_per_ohm_m_s": {"300 K": [0.011, 0.11, 1.1, 9.2], "600 K": [0.0087, 0.086, 0.86, 7.7], "900 K": [0.0072, 0.072, 0.71, 6.5]}, "conductivity_over_relaxation_time_by_axis_1e18_per_ohm_m_s": {"best conducting": {"300 K": [0.025, 0.24, 2.4, 19], "600 K": [0.017, 0.17, 1.7, 15], "900 K": [0.014, 0.14, 1.4, 12]}, "second": {"300 K": [0.0061, 0.06, 0.6, 5.1], "600 K": [0.0046, 0.046, 0.45, 4.4], "900 K": [0.0041, 0.041, 0.41, 4.1]}, "third": {"300 K": [0.0027, 0.027, 0.28, 3.9], "600 K": [0.0039, 0.04, 0.4, 3.9], "900 K": [0.0036, 0.036, 0.36, 3.2]}}, "fermi_level_above_the_conduction_band_bottom_eV": {"300 K": [-0.15, -0.09, -0.03, 0.06], "600 K": [-0.35, -0.23, -0.11, 0.03], "900 K": [-0.56, -0.38, -0.2, 0.0]}, "conductivity_mass_in_electron_masses": {"300 K": [2.5, 2.5, 2.6, 3.1], "600 K": [3.3, 3.3, 3.3, 3.7], "900 K": [3.9, 3.9, 4.0, 4.4]}, "seebeck_mass_in_electron_masses": {"300 K": [4.4, 4.4, 4.4, 3.9], "600 K": [3.5, 3.5, 3.5, 3.0], "900 K": [2.7, 2.7, 2.7, 2.3]}, "highest_power_factor_over_relaxation_time_1e10_W_per_m_K2_s": {"300 K": 13, "600 K": 18, "900 K": 18}, "doping_at_that_power_factor_per_cm3": {"300 K": 4e+20, "600 K": 6e+20, "900 K": 7e+20}, "seebeck_coefficient_at_that_power_factor_microvolt_per_K": {"300 K": -173, "600 K": -189, "900 K": -195}, "gap_of_these_bands_eV": 3.26}, "structure": {"cell": {"a": 6.866, "b": 7.967, "c": 11.944, "beta": 123.69}, "sites": [["Ba", "4e", 0.2004, 0.1068, 0.247], ["As", "4e", 0.1303, 0.6149, 0.0685], ["S", "4e", 0.1118, 0.1971, 0.95], ["S", "4e", 0.2972, 0.6976, 0.9698], ["S", "4e", 0.3517, 0.5114, 0.2665]], "relaxed_in": "r²SCAN+rVV10", "starting_structure": "a calculated one from the Alexandria database"}, "ground_state": {"method": "r²SCAN+rVV10", "program": "dft", "energy_above_hull_meV_per_atom": 5, "magnetic_order": "none"}, "notes_on_the_results": {"notes": ["The bands are r²SCAN's, corrected by a fit to HSE06's own levels at 35 k-points. Near the edges the fit misses a point that is left out of it by about 6 meV, on average.", "The bands have a gap of 3.26 eV, against a gap of 2.57 eV in r²SCAN with spin–orbit coupling.", "Within 0.3 eV of their bottom, the conduction bands have minima at the zone-boundary point k = (0.5, 0, 0) (one valley) and at the zone-boundary point k = (0, 0.5, 0.5) (one valley, 0.07 eV higher). Here k is in the reciprocal axes of the conventional cell. Valleys with a barrier of under 15 meV between them count as one. Where two bands cross, the interpolation can make the crossing look like a valley.", "The sums count the calculated bands' states within 1.2 eV of the band edges, with BoltzTraP2's limit on the Fermi function's argument (fd._FD_XMAX) set to 60. For the second set, our script finds the mean squared velocity at each energy in bins of 0.005 meV, on up to eight randomly shifted k-meshes.", "BoltzTraP2 interpolated the bands from 497 k-points that symmetry leaves distinct, and misses further points near the edges by about 1 meV. The crystal's lattice planes lie up to 9.9 Å apart, so each k-point near a band edge was put on a line of 12 across the zone, at right angles to those planes. As a check, the sums were repeated with lines of half as many, and with a Fourier series that is smoother from one line to the next, each time with other random shifts. That changes the given tables of Seebeck coefficients and conductivities by 3% or less, with a coefficient's size taken as at least 86 μV/K and at most 500."]}, "run_times": {"this_property": ["r²SCAN single point (20 atoms, 24 k-points): 16 s on 4 vCPUs (AMD EPYC).", "r²SCAN single point (20 atoms, 72 k-points): 11 s on 16 vCPUs (AMD EPYC).", "r²SCAN single point with band energies, 3 runs (20 atoms, 24 k-points): from 13 s (bands at 40 k-points) to 17 s (bands at 54 k-points) on 16 vCPUs (AMD EPYC), summing to 44 s.", "r²SCAN+SOC single point with band energies, 8 runs (20 atoms, 24 k-points): from 24 s (bands at 5 k-points) to 2.7 min (bands at 63 k-points) on 16 vCPUs (Intel Xeon), summing to 11 min.", "Gaussian-process model of a hybrid's correction to the bands, 3 runs: 2 to 3 s each on 4 vCPUs (AMD EPYC), summing to 7 s.", "HSE06+SOC single point with band energies, 3 runs (20 atoms, 8 k-points, light settings): from 2.5 min (bands at 9 k-points) to 3.5 min (bands at 12 k-points) on 32 vCPUs (Intel Xeon), summing to 9.0 min.", "r²SCAN+SOC single point with band energies, 4 runs (20 atoms, 24 k-points, bands at 74 k-points): 69 s to 3.4 min each on 16 vCPUs (Intel Xeon), summing to 10 min.", "BoltzTraP2, band interpolation and Boltzmann transport, 3 runs (20 atoms, 18 bands): from 9 s (497 irreducible k-points) to 10 s (326 irreducible k-points) on 4 vCPUs (AMD EPYC), summing to 29 s.", "BoltzTraP2, band interpolation and search for valleys (20 atoms, 18 bands, 207 irreducible k-points): 2 s on 4 vCPUs (AMD EPYC).", "Together these used 11 vCPU-hours."]}}